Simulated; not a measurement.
{"formula": "Ag2CdIn2", "space_group": "C2/m", "property": "plasma frequency and Fermi velocity", "method": {"name": "r²SCAN", "program": "The DFT code and BoltzTraP2 26.3.1", "known_error": "In our tests on 28 metals, its plasma frequencies missed the measured ones by 13% in the median and were mostly too high, most of all in the magnets Fe and FeSn, at 1.7 and 2.6 times the measured."}, "notes": ["BoltzTraP2 interpolated the bands from 1371 irreducible k-points. The sums over the Fermi surface are at 300 K, without spin–orbit coupling. The plasma frequency is Drude's, unscreened. All electrons are taken to have one mean free path λ, which isn't calculated. Correlations that make electrons heavier are left out."], "structure": {"cell": {"a": 8.208, "b": 4.771, "c": 5.605, "beta": 89.66}, "sites": [["Ag", "4i", 0.3339, 0, 0.1413], ["Cd", "2a", 0, 0, 0], ["In", "4i", 0.3325, 0, 0.6382]], "relaxed_in": "r²SCAN", "starting_structure": "a calculated one from the Alexandria database"}, "values": {"plasma_frequency_eV": 6.29, "rms_fermi_velocity_1e5_m_per_s": 11.9, "resistivity_times_mean_free_path_1e-16_ohm_m2": 15.0, "lowest_plasma_frequency_eV": 6.11, "highest_plasma_frequency_eV": 6.39, "resistivity_times_mean_free_path_along_best_axis_1e-16_ohm_m2": 14.7, "resistivity_times_mean_free_path_along_worst_axis_1e-16_ohm_m2": 15.8}, "ground_state": {"method": "r²SCAN", "program": "dft", "energy_above_hull_meV_per_atom": 15, "magnetic_order": "none"}, "notes_on_the_results": {"notes": ["The plasma frequency is 6.39 eV along b, 6.37 at 5° from the normal to the bc plane and 6.11 at 5° from c, with a root mean square of 6.29. On their own k-mesh, these sums have 0.23 states per eV and atom at the Fermi level.", "The resistivity times λ is 15.8 × 10⁻¹⁶ Ω m² at 4° from c and 14.7 across that direction, with a harmonic mean of 15.0.", "The remaining notes are on the crystal's structure and ground state.", "The crystal's structure is within 0.1 Å of space group P-3m1."]}, "run_times": {"this_property": ["r²SCAN single point with band energies (5 atoms, 384 k-points, bands at 183 k-points): 23 s on 4 vCPUs (Intel Xeon).", "r²SCAN single point with band energies, 4 runs (5 atoms, 384 k-points): from 13 s (bands at 320 k-points) to 38 s (bands at 514 k-points) on 16 vCPUs (Intel Xeon), summing to 1.7 min.", "BoltzTraP2, band interpolation and Boltzmann transport, 3 runs (5 atoms, 5 bands): from 9 s (183 irreducible k-points) to 15 s (1,371 irreducible k-points) on 4 vCPUs (AMD EPYC), summing to 34 s.", "Together these used 31 vCPU-minutes."]}}